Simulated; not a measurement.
{"formula": "AgAuP4", "space_group": "Cmmm", "property": "relaxed structure and formation energy", "method": {"name": "r²SCAN", "program": "dft", "known_error": "On compounds other than oxides and halides in our tests, it missed measured formation enthalpies by 0.06 eV per atom and volumes by 1.6% on average. Its competing phases and elements may have used any of our builds. Put on one zero, their energies agreed within 0.13 meV per atom in nine of ten, but about one magnetic run in fifty ended in another state."}, "notes": ["A learned potential took the relaxation's first steps, and DFT finished it. No distortion of lower symmetry was looked for, except any that an order of spins or orbitals brings, so the crystal may be unstable against one.", "The values with spin–orbit coupling rest on a further run, with no atom moved. All the others leave it out.", "The hull is built from a list of measured and predicted phases of these elements, in the same method. Most of those were relaxed by a learned potential and then loosely by DFT, which in a few left the potential's cell as it was.", "In our tests the cohesive energies of 22 transition metals missed by 0.4 eV per atom on average, and a compound carries its elements' errors in proportion.", "The states at the Fermi level are averaged over about 0.1 eV.", "Through its 4 P, Ag shares edges with 2 Au. Through its 4 P, Au shares edges with 2 Ag.", "The formation energy is relative to fcc Ag, fcc Au and black P (measured enthalpies usually start from red P or else from white P, which lies higher).", "Our list of phases has no other structure of this formula, so none was compared."], "values": {"formation_energy_eV_per_atom": -0.04, "energy_above_hull_meV_per_atom": 64, "cohesive_energy_eV_per_atom": 3.35, "band_gap_eV": 0.0, "states_at_fermi_level_per_eV_per_atom": 0.24, "unenhanced_sommerfeld_coefficient_mJ_per_K2_per_mol_of_atoms": 0.57, "density_g_per_cm3": 6.04, "volume_Å3_per_atom": 19.63, "magnetic_order": "none", "formation_energy_with_spin_orbit_eV_per_atom": -0.047, "band_gap_with_spin_orbit_eV": 0.0, "states_at_fermi_level_with_spin_orbit_per_eV_per_atom": 0.24, "dimensions_of_bonding": 3, "is_polar": false, "nearest_neighbours_Å": {"P–P": 2.18, "Au–P": 2.45, "Ag–P": 2.6}, "neighbours": {"Ag": "4 P at 2.60 Å and 2 Ag at 3.25 Å [AgP₄ square, angles 76 to 104°]", "Au": "4 P at 2.45 Å [AuP₄ square, angles 82 to 98°]", "P": "2 P at 2.18 Å (96° apart), 1 Au at 2.45 Å and 1 Ag at 2.60 Å"}, "shortest_distances_of_other_pairs_Å": {"Au–Au": 3.25, "Ag–Au": 3.9}, "lowest_mixture_of_other_formulas": [{"formula": "AgAuP3", "space_group": "C2/m", "share_of_atoms": 0.449, "formation_energy_eV_per_atom": -0.112, "structure_is_from": "our own calculations"}, {"formula": "Ag3P11", "space_group": "Cm", "share_of_atoms": 0.359, "formation_energy_eV_per_atom": -0.06, "structure_is_from": "the Materials Project"}, {"formula": "Au2P3", "space_group": "C2/m", "share_of_atoms": 0.192, "formation_energy_eV_per_atom": -0.166, "structure_is_from": "the Materials Project"}], "energy_above_that_mixture_meV_per_atom": 64}, "structure": {"cell": {"a": 3.247, "b": 9.308, "c": 7.795}, "sites": [["Ag", "2a", 0, 0, 0], ["Au", "2d", 0, 0, 0.5], ["P", "8n", 0, 0.172, 0.2623]], "relaxed_in": "r²SCAN", "before_relaxation": {"source": "a calculated one from the Alexandria database", "space_group": "Cmmm", "cell": {"a": 3.259, "b": 9.346, "c": 7.859}, "sites": [["Ag", "2a", 0, 0, 0], ["Au", "2d", 0, 0, 0.5], ["P", "8n", 0, 0.1717, 0.2612]]}}, "notes_on_the_results": {"notes": ["No lower state came from starting with parallel spins."]}, "run_times": {"relaxation_and_ground_state": ["The learned potential PET-MAD, first guess at the structure, which DFT may not use (6 atoms): 9 s on 4 vCPUs (Intel Xeon).", "r²SCAN single point, 5 runs (6 atoms): from 7 s (80 k-points, spin-polarised) to 15 s (800 k-points) on 4 vCPUs (AMD EPYC), summing to 52 s.", "r²SCAN relaxation (6 atoms, 324 k-points, 6 steps): 17 s on 4 vCPUs (AMD EPYC).", "r²SCAN relaxation (6 atoms, 800 k-points, 5 steps): 11 s on 16 vCPUs (AMD EPYC).", "r²SCAN single point with band energies (6 atoms, 432 k-points, bands at 318 k-points): 6 s on 16 vCPUs (AMD EPYC).", "r²SCAN single point with density of states (6 atoms, 192 k-points, 1,536-point k-mesh for the density of states): 14 s on 4 vCPUs (AMD EPYC).", "r²SCAN+SOC single point with density of states (6 atoms, 192 k-points, 1,536-point k-mesh for the density of states): 15 s on 16 vCPUs (AMD EPYC).", "Together these used 15 vCPU-minutes."]}}